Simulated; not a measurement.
{"formula": "Ta2O5", "space_group": "C2/c", "property": "a dopant's or impurity's charge states, levels and formation energy", "of": {"defect": "interstitial Mg"}, "series": ["Guests between the atoms in Ta2O5 (C2/c)", "Mg between the atoms in different crystals"], "results": {"r²SCAN": {"method": {"name": "r²SCAN supercell at one k-point, searched from several starting structures in PBEsol, corrected for its size, and set against HSE06's band edges, with the energies of the states that are stable or nearly so from a larger supercell of 168 atoms", "program": "VASP 6.6.1 for the supercells and the alignment of the band edges, and our DFT code for the host's permittivities, gap in HSE06 and competing phases, with our own scripts for the search, the relaxations and the size correction", "known_error": "As it's run here, against 10 measured levels of interstitials (all in Si or Ge), this method was 0.08 eV off on average, or 7% of the gap (18% at worst), where guessing mid-gap is 27% off. Any that it didn't find in the gap (2) count as at its edge. That passed our mark. The tests of the method as it's run here weren't blind: the calculation, and our rules for which values count, were refined after results on those cases had been seen, though nothing was fitted to them. Formation energies were checked only for 8 interstitial 3d metals in Si, and were 0.43 eV (16%) from measured ones on average, and mostly too low.", "formation_energies": "They are VASP's, all raised by 0.04 eV, which is our DFT code's difference from it on single points at a charge of +2, each with its own elements. That is because VASP's PAW files here are lighter."}, "values": {"host_band_gap_in_HSE06_eV": 4.74, "stable_charges": [2, 1], "further_charges_may_be_stable": true, "transition_levels": [{"charges": "+2/+1", "above_valence_band_eV": null, "below_conduction_band_eV": null}], "formation_energy_with_fermi_level_at_valence_band_top_eV": {"+2": -6.99, "+1": null}, "formation_energy_with_fermi_level_in_mid_gap_eV": -2.25, "growth_for_these_energies": {"favours_the_defect": "most", "chemical_potentials_from_elements_at_0_K_eV": {"Mg": -2.29}, "in_equilibrium_with": ["solid Ta₄O₅ (structure by analogy)", "solid MgTa₂O₆ from the Materials Project"]}, "unpaired_electrons": {"+2": 0, "+1": 1}}, "bader_charges": {"method": "Bader's partition of r²SCAN's density in our DFT code, on VASP's structures and spins, in units of e. They are usually much smaller than formal charges.", "by_the_cell's_charge": {"+2": {"guest": 1.75, "nearest_neighbours": [{"element": "O", "count": 6, "mean_charge": -1.3, "in_the_perfect_crystal": -1.19}]}}}, "second_code": {"method": "Our DFT code repeated the stable states in r²SCAN as single points on VASP's structures and spins, with its own PAW files and its own energies of the elements. It then searched each for a lower electronic state, with the spin free and the atoms held. The structures, the band edges, any change in a larger supercell and any hydrogen-like estimate are taken from the first calculation, so those aren't checked. For a localised carrier only the closed shell at its structure was repeated, since its energy is taken from that.", "formation_energy_from_the_elements_in_mid_gap": {"VASP_eV": -4.58, "dft_eV": -4.54, "difference_as_percent": 0.9}, "search_by_charge": {"+2": "It found no state more than 0.05 eV lower."}}}, "HSE06": {"method": {"name": "HSE06 supercell at one k-point, with the atoms relaxed from where r²SCAN left them after a search in PBEsol, and corrected for its size, with r²SCAN's changes of energy in a larger supercell of 168 atoms", "program": "Our DFT code, after the semilocal runs in VASP 6.6.1, with our own scripts for the search, the relaxations and the size correction", "known_error": "As it's run here, against 9 measured levels of interstitials (all in Si or Ge), this method was 0.13 eV off on average, or 12% of the gap (28% at worst), where guessing mid-gap is 26% off. Any that it didn't find in the gap (2) count as at its edge. That missed our pass mark, since it lacked over a fifth of the levels. It gave no value for 1 more. The tests of the method as it's run here weren't blind: the calculation, and our rules for which values count, were refined after results on those cases had been seen, though nothing was fitted to them."}, "values": {"host_band_gap_eV": 4.75, "stable_charges": null, "transition_levels": [{"charges": "+2/+1", "above_valence_band_eV": null, "below_conduction_band_eV": null}, {"charges": "+1/0", "above_valence_band_eV": null, "below_conduction_band_eV": null}]}}, "DD-RSH-CAM": {"method": {"name": "DD-RSH-CAM supercell at one k-point, with the atoms relaxed from where r²SCAN left them after a search in PBEsol, and corrected for its size, with r²SCAN's changes of energy in a larger supercell of 168 atoms", "program": "Our DFT code, after the semilocal runs in VASP 6.6.1, with our own scripts for the search, the relaxations and the size correction", "known_error": "As it's run here, against 9 measured levels of interstitials (all in Si or Ge), this method was 0.23 eV off on average, or 20% of the gap (54% at worst), and mostly too high, where guessing mid-gap is 26% off. Any that it didn't find in the gap (2) count as at its edge. That missed our pass mark, since it lacked over a fifth of the levels. It gave no value for 1 more. The tests of the method as it's run here weren't blind: the calculation, and our rules for which values count, were refined after results on those cases had been seen, though nothing was fitted to them."}, "values": {"host_band_gap_eV": 5.64, "stable_charges": [2, 1, 0], "further_charges_may_be_stable": true, "transition_levels": [{"charges": "+2/+1", "above_valence_band_eV": 5.09, "below_conduction_band_eV": 0.56}, {"charges": "+1/0", "above_valence_band_eV": null, "below_conduction_band_eV": null}], "capture_of_a_carrier": {"charge_before": 1, "captures": "hole", "zero_phonon_line_eV": 5.09, "relaxation_energy_eV": 0.8, "mean_phonon_energy_meV": 91, "huang_rhys_factor": 8.8, "classical_barrier_to_nonradiative_capture_eV": 5.7, "emission_peak_if_radiative_eV": 4.28, "emission_width_at_300_K_eV": 0.66}}}}, "agreement": "The functionals r²SCAN and DD-RSH-CAM agree that this defect can turn positive (a donor level), but not on its charges: in r²SCAN it is stable at a charge of +2 and +1; in DD-RSH-CAM at +2, +1 and 0. A level counts here however deep it is, and needn't dope the crystal. In r²SCAN a state at a disputed charge isn't counted, so that difference may not be real. Further charges may be stable in each. The defect has no settled list of charges in HSE06. No level has a value in two of them. Levels that aren't settled in r²SCAN, HSE06 and DD-RSH-CAM are left out of this comparison, and may differ more. These results aren't independent: the hybrids start from r²SCAN's structures and spins, or from each other's, and try no other charge, and r²SCAN takes HSE06's band edges.", "formation_energy_from_the_elements_in_mid_gap": {"about": "The guest comes from its element at 0 K, and any atom that it replaces returns to its own, so no compound limits their chemical potentials. The Fermi level is in the middle of HSE06's gap, and each method has its own lowest charge there. The elements have r²SCAN's structures and magnetic orders in each method, but for weak moments and moves worth under 0.05 eV, and any change that r²SCAN found in a larger supercell is added in each. Unless it's noted otherwise, the r²SCAN and rev-vdW-DF2 values are VASP's, shifted by our DFT code's difference from it on single points in r²SCAN. The HSE06 value comes from the same code and supercells as its levels, with no dispersion forces. The rev-vdW-DF2 value comes from single points in VASP on r²SCAN's structures and spins, at each charge within 0.5 eV of the lowest in r²SCAN. HSE06's and rev-vdW-DF2's formation energies haven't been checked against measurements.", "r²SCAN": {"program": "VASP, shifted towards our DFT code", "charge": 2, "energy_eV": -4.54}, "HSE06": {"program": "our DFT code", "charge": 2, "energy_eV": -4.5, "by_charge_with_fermi_level_at_valence_band_top_eV": {"+2": -9.25}}, "rev-vdW-DF2": {"program": "VASP, shifted towards our DFT code", "charge": 2, "energy_eV": -4.28}, "agreement": {"on_the_sign": "they agree", "spread_eV": 0.26, "spread_as_percent_of_the_mean_size": 6}}, "explaining_quantities": {"about": "These are for the first supercell, and the charges that came out stable, except those whose energy is only an estimate. Each functional relaxes from the last one's structure, and stops once it's predicted to gain under 8 meV more (16 in r²SCAN, after its first step), so distances may be a few hundredths of an Å off its own minimum, or still the last one's. One k-point can split bonds that should be equal, by as much as 6% for a soft centre in a narrow gap, and so a splitting of that size doesn't show a real distortion. A guest's move off its site may be false too. Orbitals are Kohn–Sham ones at the supercell's one k-point, which misses the band edges, and count from that functional's own valence-band top with no correction for the cell's charge, so they aren't transition levels. The nearest atoms needn't all be bonded.", "host_band_edges_on_r²SCAN's_structure_with_the_mean_potentials_aligned": {"r²SCAN": {"valence_band_top_eV": 0.0, "conduction_band_bottom_eV": 3.63}, "HSE06": {"valence_band_top_eV": -0.72, "conduction_band_bottom_eV": 4.02}}, "host_static_permittivity_in_r²SCAN_principal_values": [20.1, 29.1, 47.3], "r²SCAN": {"moments_and_shares": "within VASP's atomic spheres", "by_charge": {"+2": {"no_atom_moved_in_this_functional": true, "nearest_atoms_Å": {"O": [1.94, 1.95, 1.97, 2.05, 2.15, 2.3]}, "largest_move_of_a_host_atom_Å": 0.19, "the_cell's_moment_μB": 0, "highest_filled_orbital": {"eV": -0.17, "percent_on_the_guest": 0}, "lowest_empty_orbital": {"eV": 3.7, "percent_on_the_guest": 0}}, "+1": {"is_settled": false, "nearest_atoms_Å": {"O": [1.94, 1.95, 1.97, 2.04, 2.14, 2.31]}, "largest_move_of_a_host_atom_Å": 0.17, "percent_of_the_trapped_carrier_on_the_guest": 0}}}, "HSE06": {"moments_and_shares": "Hirshfeld's and Voronoi's, in our DFT code", "by_charge": {"+2": {"is_settled": false, "nearest_atoms_Å": {"O": [1.96, 1.97, 1.99, 2.04, 2.14, 2.3]}, "largest_move_of_a_host_atom_Å": 0.18, "the_cell's_moment_μB": 0, "highest_filled_orbital": {"eV": -0.17, "percent_on_the_guest": 0}, "lowest_empty_orbital": {"eV": 4.85, "percent_on_the_guest": 0}}}}, "DD-RSH-CAM": {"moments_and_shares": "Hirshfeld's and Voronoi's, in our DFT code", "by_charge": {"+2": {"nearest_atoms_Å": {"O": [1.94, 1.96, 1.98, 2.02, 2.12, 2.29]}, "largest_move_of_a_host_atom_Å": 0.18, "the_cell's_moment_μB": 0, "highest_filled_orbital": {"eV": -0.19, "percent_on_the_guest": 0}, "lowest_empty_orbital": {"eV": 5.75, "percent_on_the_guest": 0}}, "+1": {"nearest_atoms_Å": {"O": [1.94, 1.95, 1.98, 2.02, 2.11, 2.31]}, "largest_move_of_a_host_atom_Å": 0.18, "the_cell's_moment_μB": 1, "moment_on_the_guest_μB": 0.01, "highest_filled_orbital": {"eV": 4.31, "percent_on_the_guest": 1}, "lowest_empty_orbital": {"eV": 5.74, "percent_on_the_guest": 0}}}}}, "structure": {"host": {"relaxed_in": "r²SCAN", "relaxed_by": "our DFT code", "cell": {"a": 12.823, "b": 4.867, "c": 5.535, "beta": 103.8}, "sites": [["Ta", "8f", 0.1403, 0.2463, 0.2657], ["O", "4e", 0, 0.1033, 0.25], ["O", "8f", 0.1103, 0.4453, 0.9752], ["O", "8f", 0.2049, 0.0705, 0.6276]], "starting_structure": "a calculated one from the Open Quantum Materials Database"}, "defect_in_r²SCAN": {"supercell_vectors_Å": [[6.411, -7.301, 0.028], [-7.755, -2.434, 5.341], [-5.068, -7.301, -5.397]], "the_16_nearest_atoms_from_the_guest_by_charge_Å": {"+2": [["O", -0.52, 1.79, 0.55], ["O", 0.52, -0.84, 1.68], ["O", -1.65, -0.83, -0.69], ["O", 1.2, -1.4, -0.89], ["O", 0.1, 0.69, -2.04], ["O", 2.1, 0.93, -0.1], ["Ta", 1.27, -2.51, 0.64], ["Ta", 1.97, 0.08, -2.15], ["Ta", -1.73, 0.09, -2.37], ["Ta", 1.29, 2.64, 0.64], ["O", -0.55, -3.06, 0.52], ["O", -2.33, -1.39, 1.97], ["Ta", 0.57, 0.11, 3.3], ["Ta", -2.36, -2.4, 0.42], ["O", 1.56, 1.66, 2.57], ["Ta", -2.32, 2.5, 0.41]], "+1, not settled": [["O", -0.52, 1.78, 0.57], ["O", -1.64, -0.84, -0.64], ["O", 0.53, -0.83, 1.7], ["O", 1.23, -1.4, -0.85], ["O", 0.14, 0.71, -2.02], ["O", 2.12, 0.93, -0.06], ["Ta", 1.96, 0.1, -2.11], ["Ta", 1.28, -2.5, 0.68], ["Ta", -1.74, 0.14, -2.37], ["Ta", 1.3, 2.64, 0.69], ["O", -0.53, -3.07, 0.56], ["Ta", -2.32, -2.36, 0.44], ["O", -2.33, -1.39, 2.01], ["Ta", 0.57, 0.1, 3.35], ["Ta", -2.31, 2.52, 0.44], ["O", 1.56, 1.66, 2.6]]}}}, "notes": {"on all the methods": ["Charges from +2 to 0 were calculated, in a supercell of 70 atoms whose images lie 9.7 Å apart. There, at one mean-value k-point, away from Γ, VASP relaxed 30 defect structures with PBEsol, and then, with r²SCAN, the best at each charge that the defect held. A relaxation stops, often at its first step in the second functional, once it is predicted to gain under 4 meV more in the first or 8 meV in the second (16 after its first step), and that gain is counted. One that runs out of steps may have up to 50 meV left. The size correction (after Kumagai and Oba) uses a static permittivity of 20 to 47 by axis. Of the structures in PBEsol, 12 began from random places, at a charge of +2. Where PBEsol left other forms near the best there, the lowest few were relaxed in r²SCAN too. That stage found no clearly lower state that is counted.", "Only its likeliest places and some random ones were calculated, so a lower one may have been missed.", "A guest that takes a host atom's site, and leaves that atom between the others, can count as this defect too, but the search often misses such forms. The values aren't compared with those of the two as separate defects, which may cost less.", "Only the nearest neighbours are listed, so longer bonds may be left out.", "Every value leaves out spin–orbit coupling, which in r²SCAN narrows the host's gap by 0.03 eV (1%).", "The host was relaxed with its symmetry kept. On a coarser k-mesh that both codes took, VASP's gap with the supercell's PAW files differs from our DFT code's in HSE06 by −0.093 eV (−2.0%), and in DD-RSH-CAM by −0.162 eV (−2.9%). The conduction-band bottom is set by our DFT code's gap, so depths below it from VASP's cells would change by as much against VASP's own.", "DD-RSH-CAM's share of exact exchange comes from the electronic permittivity in r²SCAN, and wasn't made self-consistent. Fitted to the screening in the random-phase approximation on r²SCAN's bands, its inverse range is 1.43 Å⁻¹.", "The search can still miss a lower structure. In 91 settled defects of a random sample, twelve further random starting structures at each charge that they held lowered the least energy at some Fermi level by over 0.1 eV in 11, in r²SCAN's first supercell. The median of those falls was 0.4 eV (17% of the gap), and the largest 1.9 eV. Counting unstable charges too, 27 of 424 states fell by over 0.1 eV. This record's values include no such further random structures.", "To scale any error here, 0.1 eV is 2.1% of this crystal's gap in HSE06. The tests and other runs of ours that the methods' notes cite mostly used earlier builds of the programs."], "on r²SCAN": ["Aligned by the mean electrostatic potential, HSE06's valence-band top lies 0.72 eV below r²SCAN's, and its conduction-band bottom 0.39 eV above r²SCAN's, whose gap is 3.63 eV with the supercell's settings. Unless it is said below, a deep level stays put while those edges move, so its depth changes by that edge's shift.", "With r²SCAN, VASP also relaxed the states that are stable or nearly so in a larger supercell, of 168 atoms whose images lie 12.8 Å apart, and corrected them likewise. That changed their energies by 0.00 eV at +2 and −0.07 eV at +1 with the electron trapped. The results include those changes, while the structures and the relaxation that follows a capture are the first cell's. Any other charge takes the change of the nearest one that was repeated without a trapped carrier. Counting from the valence-band top, the first cell alone gave (+2/+1) at 4.33 eV; (+1/0) not settled. Not all of that is settled.", "It isn't known whether the defect can turn negative.", "At a charge of +2, it has 6 O at 1.94 to 2.30 Å. At a charge of +1 the defect has the localised electron. 48% of its orbital is on one Ta, with 15% in all on two more Ta nearby. The first Ta's 6 bonds to O, of 1.92 to 2.07 Å, change by between −0.02 and +0.07 Å.", "From its element at 0 K, whatever else that would form, it costs 2.29 eV less.", "The following capture's numbers are only for information, and aren't settled, since the energy of one of its two charges isn't. At a charge of +1 the defect can capture a hole from the valence-band top, which frees 4.26 eV. The atoms then move, by 1.6 amu^½ Å in mass-weighted distance, and give 0.67 eV to phonons, so the emission peaks at 3.59 eV. Of that relaxation, 0.31 eV is the correction for the cell's size, mostly for the ions' polarisation beyond it. The motion and its forces are only those within the cell. By the forces that set off that motion, the phonons' mean energy is 84 meV, and so the Huang–Rhys factor is 8.0. That makes the band 0.56 eV wide at half its height in the cold, and 0.58 eV at 300 K. The two states' parabolas cross 4.8 eV up, which is the classical barrier to capture without light. Any error in HSE06's gap passes into these energies.", "At a charge of +1 the electron is loosely trapped. In our tests such ones came out up to 1.1 eV deeper than in HSE06, so that charge's energy and levels aren't settled. Whether a charge more negative than +1 is stable isn't known, since that turns on an energy that this method can't give.", "These numbers aren't settled, and are only for information. With the Fermi level at the valence-band top, the formation energy came out at −2.73 eV at a charge of +1 and 1.99 eV or less at 0. A bound isn't a run's energy, but that of the next charge with a weakly bound carrier added. A localised carrier's energy is from an orbital of the distorted cell without it, and moves with its band edge from r²SCAN to HSE06. Counted from the valence-band top, the runs put the level (+2/+1) at 4.26 eV.", "O₂ is taken as no richer than at 1000 K and 1 bar, and all else is at 0 K. With the Fermi level less than 3.49 eV above the valence-band top its energy is below zero, so it would form until it had pushed the Fermi level back.", "In such a compound of Ta, HSE06's gap may be too wide as well as too narrow, and the levels' depths err with it. The edges' error also passes into the formation energies of charged states, and of those with a shallow or localised carrier.", "The chemical potentials rest on energies at 0 K in r²SCAN, by our DFT code, of the elements, the host and any competing phases, each relaxed within its symmetry and searched for lower magnetic states in small cells. Those phases were picked from lists of known and predicted crystals by earlier calculations and learned potentials' estimates, so one may have been missed. Unmeasured cells that seem to be only the host with a little of the guest weren't counted.", "The potentials depend on a compound of which our lists have no measured structure. If it isn't really so stable, the defect would usually cost less."], "on HSE06": ["Our DFT code then relaxed the perfect cell and two of the defect's structures in HSE06, on the same lattice. The perfect cell's atoms moved by up to 0.04 Å, which gained 0.10 eV, and the defect's structures were given the same moves beforehand. The valence-band top and the gap of 4.75 eV are HSE06's by our DFT code for the crystal's own cell, whose atoms were relaxed likewise, but on a k-mesh and with its symmetry kept. That widened the gap by 0.01 eV.", "At each structure's end our DFT code searched for a lower electronic state, with the net spin free. The atoms were held in that search, so it can miss a state that is lower only once they have moved. For the states that count it found none more than 0.03 eV lower.", "With r²SCAN, VASP also relaxed the states that are stable or nearly so in a larger supercell, of 168 atoms whose images lie 12.8 Å apart, and corrected them likewise. That changed their energies by 0.00 eV at +2 and −0.07 eV at +1. HSE06 wasn't run in that cell, and its energies at those charges are given the same changes. Any other charge takes the change of the nearest one that was repeated without a trapped carrier. Where its own electron is spread and not trapped, that state takes the change of the one without it.", "As the Fermi level rises through the gap, the defect's charge seems to go from +2 to +1, then 0. (+2/+1) isn't settled: at a charge of +1, the study in r²SCAN, with self-interaction taken out, traps its electron, and the hybrid binds it less than that study does, and by under 0.6 eV if at all, starting from a structure from that study. (+1/0) isn't settled: at a charge of +1, the study in r²SCAN, with self-interaction taken out, traps its electron, and the hybrid binds it less than that study does, and by under 0.6 eV if at all, starting from a structure from that study. It isn't known whether the defect can turn negative.", "Counting from the valence-band top, the study from r²SCAN's energies, in HSE06's gap of 4.74 eV on r²SCAN's structure, has (+2/+1) at 4.26 eV; (+1/0) not settled. That study's energy at a charge of +1 isn't plain r²SCAN's, whose self-interaction tends to spread a carrier. The trapped electron's energy is taken from its orbital, as calculated in the same structure without that carrier. Not all of that study's levels are settled.", "At a charge of +2, it has 6 O at 1.96 to 2.30 Å.", "The defect's own relaxation in HSE06 gained 0.02 eV at +2. With self-interaction taken out, the study in r²SCAN traps an electron 0.48 eV from the conduction-band bottom, at a charge of +1. Methods can differ by half an eV or more on such a carrier, even on one structure.", "These further numbers aren't settled. A state at a charge of +1 isn't counted, since a carrier is bound less than in r²SCAN with its self-interaction taken out. If it is counted, then by HSE06's own states, at +2 and +1, (+2/+1) lies 0.19 eV below the conduction-band bottom. The energy of so spread an electron depends on the cell. At its one k-point, the perfect crystal's lowest empty level lies 0.13 eV above the conduction-band bottom, and the electron gains up to 0.16 eV by exchange with itself.", "In such a compound of Ta, HSE06's gap may be too wide as well as too narrow, and the levels' depths err with it."], "on DD-RSH-CAM": ["Our DFT code then relaxed the perfect cell and two of the defect's structures in DD-RSH-CAM, on the same lattice. The perfect cell's atoms moved by up to 0.07 Å, which gained 0.39 eV, and the defect's structures were given the same moves beforehand. The valence-band top and the gap of 5.64 eV are DD-RSH-CAM's by our DFT code for the crystal's own cell, whose atoms were relaxed likewise, but on a k-mesh and with its symmetry kept. That widened the gap by 0.02 eV. DD-RSH-CAM's share of exact exchange falls from 100% at short range to 19% at long range, which is the inverse of the crystal's electronic permittivity, and is half way between at 0.3 Å. Where a band edge is made of d levels whose shell isn't full, DD-RSH-CAM's gap can be far too wide: by 1 to 3 eV in the monoxides from MnO to NiO (Liu et al., 2020, J. Phys.: Condens. Matter 32, 015502). In our tests it is 0.7 eV too wide in TiO₂, whose shell is empty, and in LiCoO₂, whose cobalt has no moment, it is 6.5 eV where HSE06 gives 4.2.", "At each structure's end our DFT code searched for a lower electronic state, with the net spin free. The atoms were held in that search, so it can miss a state that is lower only once they have moved. For the states that count it found none more than 0.03 eV lower.", "With r²SCAN, VASP also relaxed the states that are stable or nearly so in a larger supercell, of 168 atoms whose images lie 12.8 Å apart, and corrected them likewise. That changed their energies by 0.00 eV at +2 and −0.07 eV at +1. DD-RSH-CAM wasn't run in that cell, and its energies at those charges are given the same changes. Any other charge takes the change of the nearest one that was repeated without a trapped carrier. Where its own electron is spread and not trapped, that state takes the change of the one without it.", "As the Fermi level rises through the gap, the defect's charge goes from +2 to +1, then 0. (+2/+1) lies 5.09 eV above the valence-band top and 0.56 eV below the conduction-band bottom. (+1/0) isn't settled: at a charge of 0, a further electron may well be held like the one before it, but this method can't show by how much. It isn't known whether the defect can turn negative.", "Counting from the valence-band top, the study from r²SCAN's energies, in HSE06's gap of 4.7 eV, has (+2/+1) at 4.26 eV; (+1/0) not settled. That puts (+2/+1) 0.48 eV below HSE06's conduction-band bottom. That study's energy at a charge of +1 isn't plain r²SCAN's, whose self-interaction tends to spread a carrier. The trapped electron's energy is taken from its orbital, as calculated in the same structure without that carrier. Not all of that study's levels are settled.", "At a charge of +2, it has 6 O at 1.94 to 2.29 Å. At a charge of +1, with one unpaired electron and 57% of the atoms' spin on one Ta, it has 6 O at 1.94 to 2.31 Å.", "The defect's own relaxation in DD-RSH-CAM gained 0.05 eV at +2 and 0.06 eV at +1. With self-interaction taken out, the study in r²SCAN traps an electron 0.48 eV from the conduction-band bottom, at a charge of +1. Methods can differ by half an eV or more on such a carrier, even on one structure.", "At a charge of +1 the defect can capture a hole from the valence-band top, which frees 5.09 eV. The atoms then move, by 1.6 amu^½ Å in mass-weighted distance, and give 0.80 eV to phonons, so the emission peaks at 4.28 eV. Of that relaxation, 0.31 eV is the correction for the cell's size, mostly for the ions' polarisation beyond it. The motion and its forces are only those within the cell. By the forces that set off that motion, the phonons' mean energy is 91 meV, and so the Huang–Rhys factor is 8.8. That makes the band 0.64 eV wide at half its height in the cold, and 0.66 eV at 300 K. The two states' parabolas cross 5.7 eV up, which is the classical barrier to capture without light. Any error in DD-RSH-CAM's gap passes into these energies. Stiff modes rule the phonons' mean energy, so the Huang–Rhys factor is a lower bound. This hybrid's light, as it's calculated here, wasn't checked against measurement."]}, "run_times": ["HSE06 single point, with a search for lower states, in our DFT code (70 atoms): 562 s on 8 vCPUs (AMD EPYC).", "HSE06 relaxation, with a search for lower states, in our DFT code, 3 runs (70 to 71 atoms): 305 to 3,127 s each on 8 vCPUs (AMD EPYC, Intel Xeon).", "HSE06 band edges of the host in our DFT code (14 atoms): 24 s on 16 vCPUs (AMD EPYC).", "HSE06 relaxation of the host's own cell in our DFT code (14 atoms): 191 s on 8 vCPUs (Intel Xeon).", "HSE06 band edges of the host in our DFT code (14 atoms): 157 s on 8 vCPUs (Intel Xeon).", "DD-RSH-CAM single point, with a search for lower states, in our DFT code, 2 runs (70 to 71 atoms): 770 to 869 s each on 8 vCPUs (AMD EPYC, Intel Xeon).", "DD-RSH-CAM relaxation, with a search for lower states, in our DFT code, 3 runs (70 to 71 atoms): 640 to 5,180 s each on 8 vCPUs (AMD EPYC, Intel Xeon).", "DD-RSH-CAM band edges of the host in our DFT code (14 atoms): 86 s on 16 vCPUs (AMD EPYC).", "DD-RSH-CAM relaxation of the host's own cell in our DFT code (14 atoms): 487 s on 8 vCPUs (Intel Xeon).", "DD-RSH-CAM band edges of the host in our DFT code (14 atoms): 159 s on 8 vCPUs (AMD EPYC).", "HSE06 single point of a reference in our DFT code (2 atoms): 24 s on 8 vCPUs (AMD EPYC).", "r²SCAN single point, with a search for lower states, in our DFT code, 3 runs (70 to 71 atoms): 112 to 456 s each on 8 vCPUs (Intel Xeon).", "r²SCAN single point of a reference in our DFT code (2 atoms): 4 s on 8 vCPUs (AMD EPYC)."]}